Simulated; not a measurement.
{"material": "amorphous Zr₈₁Sr₁₉ oxide", "nominal_atomic_percent": {"O": 64.41, "Sr": 6.76, "Zr": 28.83}, "how_its_cells_were_made": "The learned potential PET-MAD-S 1.6 cooled 6 melts of about 101 atoms (starting temperature 3700 to 4300 K) at 81 to 260 K/ps, with its pressure corrected to DFT's, to 45% of their starting temperature, and then to 300 K in a few ps. VASP, in r²SCAN+rVV10 without spin, then relaxed each glass's atoms and volume at 0 K. Springs kept the hot anions from pairing. So fast a quench leaves more disorder than a real glass has, and the composition may really crystallise or unmix.", "cell": "Number 2 of 6. One cell's values scatter about the glass's.", "atoms_in_the_cell": {"O": 65, "Sr": 7, "Zr": 29}, "structure": {"method": "A learned potential's quench, last relaxed in r²SCAN+rVV10 by our DFT code.", "cubic_cell_side_angstrom": 11.116, "positions_angstrom": {"O": [[6.64, 3.76, 10.45], [8.14, 5.01, 4.22], [4.76, 7.26, 7.6], [9.88, 7.7, 7.7], [2.87, 4.16, 2.95], [1.1, 2.77, 7.82], [9.13, 3.41, 1.1], [9.93, 0.17, 3.72], [1.35, 5.72, 6.71], [4.64, 6.18, 1.92], [6.07, 0.29, 9.27], [9.16, 4.69, 7.0], [6.51, 1.87, 5.38], [0.55, 2.6, 11.03], [1.76, 10.44, 4.7], [0.14, 3.83, 5.48], [7.46, 6.66, 1.94], [10.71, 7.69, 0.68], [8.52, 0.99, 10.92], [7.85, 9.88, 1.48], [6.07, 3.91, 1.93], [0.91, 9.8, 2.32], [2.58, 7.28, 0.45], [6.81, 5.16, 7.36], [0.83, 8.28, 9.44], [5.77, 4.31, 4.97], [8.92, 5.66, 10.14], [7.38, 1.39, 2.72], [3.29, 1.44, 0.96], [4.23, 1.01, 6.85], [0.71, 4.89, 1.25], [1.5, 10.96, 7.45], [5.8, 6.85, 4.72], [9.78, 3.34, 9.13], [7.68, 8.27, 5.97], [7.3, 9.2, 8.76], [3.43, 5.83, 5.24], [1.06, 5.94, 3.79], [9.63, 8.24, 3.37], [2.75, 2.7, 5.54], [3.75, 9.87, 8.98], [9.08, 2.51, 5.03], [4.4, 0.2, 3.28], [5.95, 0.79, 0.64], [2.33, 8.4, 7.11], [8.64, 8.53, 10.65], [5.19, 8.9, 2.68], [0.38, 8.09, 5.47], [10.25, 10.12, 6.05], [0.66, 10.75, 10.88], [7.92, 0.15, 6.61], [9.98, 10.08, 8.67], [3.81, 9.04, 5.09], [3.3, 4.43, 0.24], [5.63, 9.39, 10.93], [3.54, 1.68, 9.37], [0.29, 5.52, 9.38], [3.94, 4.38, 7.74], [5.08, 6.81, 10.4], [5.47, 9.84, 6.91], [7.27, 2.65, 7.77], [3.24, 9.78, 0.9], [0.83, 2.3, 2.8], [6.95, 10.26, 4.17], [2.63, 7.83, 3.13]], "Sr": [[10.2, 4.07, 3.23], [0.51, 1.4, 5.35], [2.57, 6.45, 9.02], [10.98, 1.09, 9.18], [4.62, 2.48, 3.86], [10.5, 0.79, 1.45], [9.46, 6.71, 5.45]], "Zr": [[7.96, 4.29, 8.85], [5.14, 4.95, 0.28], [2.27, 7.46, 5.23], [5.38, 8.7, 8.83], [6.13, 10.73, 2.35], [5.06, 5.6, 6.51], [11.09, 4.42, 7.52], [1.22, 9.05, 0.35], [10.54, 4.27, 10.86], [8.18, 0.79, 4.59], [4.2, 0.31, 10.61], [10.07, 7.38, 9.72], [2.03, 2.9, 1.31], [8.8, 8.05, 1.54], [3.32, 10.23, 6.84], [6.23, 0.94, 7.36], [10.94, 9.57, 4.09], [0.44, 9.18, 7.49], [7.58, 3.66, 5.82], [1.94, 4.43, 4.93], [2.28, 5.96, 2.1], [5.93, 8.8, 5.1], [7.55, 10.37, 10.54], [2.99, 9.9, 3.15], [4.48, 8.03, 0.93], [7.37, 2.44, 0.87], [3.09, 2.58, 7.65], [8.62, 9.49, 7.26], [6.41, 5.56, 3.28]]}}, "density": {"method": "The volume that VASP's r²SCAN+rVV10 gave after the learned potential's quench.", "known_error": "It was 4% from the measured density (root mean square) in 45 oxide glasses and dense films.", "g_per_cm3": 5.2}, "thermal_conductivity": {"method": "Calculated by the harmonic theory of Allen and Feldman, in r²SCAN+rVV10 without spin, by our plane-wave PAW DFT code. That relaxed the cell's atoms again at its volume, to 0.003 eV/Å, and found its force constants by perturbation theory, at 500 eV and Γ. They were interpolated to 4×4×4 wavevectors, with the long-ranged forces of the Born charges. A mode's diffusivity sums its couplings to the others by the heat flux, and we gave that sum's delta function a Gaussian's standard deviation of 1 meV, which is four spacings of the lower half of the modes. The modes have Bose–Einstein statistics, and the structure is frozen at every temperature. Anharmonicity, the long free paths of sound waves, any electrons' heat and a film's interfaces are left out.", "known_error": "It usually reads low, and it failed its check on films. For about 55 bulk oxide glasses at room temperature, it gave a median 0.8 of the measured value, and 0.65 to 1.1 for eight in ten. About a quarter of those were measured as diffusivities, which we multiplied by our own heat capacities. For 19 oxide and nitride films the median was 0.8 too, but that range was 0.5 to 1.6, and it predicted the changes between one laboratory's films no better than assuming none. In–Zn and In–Ga–Zn oxides read 0.45 to 0.75, and no oxide of Hf or Zr could be checked. Other temperatures are nearly unchecked, and the cold values can be much lower still, as Si₃N₄'s was at 100 K.", "at_300_k_w_per_m_k": 0.912, "along_x_y_and_z_at_300_k_w_per_m_k": [0.899, 0.915, 0.922], "by_temperature_w_per_m_k": {"100 K": 0.46, "150 K": 0.64, "200 K": 0.766, "250 K": 0.852, "300 K": 0.912, "400 K": 0.984, "500 K": 1.02, "600 K": 1.05}}, "dielectric_response": {"method": "Perturbation theory in r²SCAN+rVV10 by our DFT code, on a shifted 2×2×2 mesh, with the ions' part from the harmonic modes at Γ. One soft mode can dominate that part in a cell.", "known_error": "These weren't themselves checked against measurements. In 356 oxide cells both constants were a median 2% above those of a method in VASP, whose static constant erred by about 25% against measured oxides. That one was 1.6 to 1.8 times too high for five of nine films with much La or Zr, and only 0.4 to 0.6 of the four highest measured constants, those of Nb₂O₅, SrTa₂O₆, LaLuO₃ and a bismuth borate.", "electronic_dielectric_constant": 4.29, "static_dielectric_constant": 22.3, "mean_born_charges_e": {"O": -2.52, "Sr": 2.64, "Zr": 5.02}}, "notes_on_the_results": {"remarks": ["1 of the 6 melts showed Bragg peaks at first, and ended amorphous only when cooled again, faster."]}, "run_times": ["r²SCAN+rVV10 relaxation, perturbation theory with a field and Allen–Feldman sums in our DFT code (101 atoms): 599 s on 16 vCPUs (AMD EPYC)."]}